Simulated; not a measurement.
{"formula": "La2In5Ga", "space_group": "Amm2", "property": "relaxed structure and formation energy", "method": {"name": "r²SCAN", "program": "dft", "known_error": "On alloys and other crystals with few anions or none in our tests, it missed measured formation enthalpies by 0.05 eV per atom and volumes by 1.5% on average. Its competing phases and elements may have used any of our builds. Put on one zero, their energies agreed within 0.13 meV per atom in nine of ten, but about one magnetic run in fifty ended in another state."}, "notes": ["A learned potential took the relaxation's first steps, and DFT finished it. No distortion of lower symmetry was looked for, except any that an order of spins or orbitals brings, so the crystal may be unstable against one.", "The hull is built from a list of measured and predicted phases of these elements, in the same method. Most of those were relaxed by a learned potential and then loosely by DFT, which in a few left the potential's cell as it was.", "The states at the Fermi level are averaged over about 0.1 eV.", "A label such as La1 counts that element's sites, in the structure's order.", "The formation energy is relative to double hcp La, tetragonal In and α-Ga.", "Our list of phases has no other structure of this formula, so none was compared."], "structure": {"cell": {"a": 4.962, "b": 6.926, "c": 12.24}, "sites": [["La", "2a", 0, 0, 0], ["La", "2b", 0.5, 0, 0.3451], ["In", "2a", 0, 0, 0.5248], ["In", "4d", 0, 0.2245, 0.7508], ["In", "4e", 0.5, 0.2276, 0.6039], ["Ga", "2b", 0.5, 0, 0.8181]], "relaxed_in": "r²SCAN", "before_relaxation": {"source": "a calculated one from the Open Quantum Materials Database", "space_group": "Amm2", "cell": {"a": 5.091, "b": 6.873, "c": 12.085}, "sites": [["La", "2a", 0, 0, 0], ["La", "2b", 0.5, 0, 0.3418], ["In", "2a", 0, 0, 0.519], ["In", "4d", 0, 0.2276, 0.7505], ["In", "4e", 0.5, 0.2309, 0.6002], ["Ga", "2b", 0.5, 0, 0.8229]]}}, "values": {"formation_energy_eV_per_atom": -0.585, "energy_above_hull_meV_per_atom": 28, "cohesive_energy_eV_per_atom": 3.42, "band_gap_eV": 0.0, "states_at_fermi_level_per_eV_per_atom": 0.34, "unenhanced_sommerfeld_coefficient_mJ_per_K2_per_mol_of_atoms": 0.8, "density_g_per_cm3": 7.28, "volume_Å3_per_atom": 26.29, "magnetic_order": "none", "dimensions_of_bonding": 3, "is_polar": true, "nearest_neighbours_Å": {"In–Ga": 3.04, "In–In": 3.06, "La–In": 3.32, "La–Ga": 3.33}, "neighbours": {"La1": "2 Ga at 3.33 Å and 10 In at 3.37 to 3.61 Å [anticuboctahedron]", "La2": "10 In at 3.32 to 3.54 Å and 2 Ga at 3.48 Å [anticuboctahedron]", "In1": "6 In (4 at 3.09 and 2 at 3.17 Å) and 4 La (2 at 3.32 and 2 at 3.48 Å)", "In2": "2 Ga at 3.04 Å, 4 In (2 at 3.06, 1 at 3.11 and 1 at 3.17 Å) and 4 La (2 at 3.34, 1 at 3.42 and 1 at 3.61 Å)", "In3": "1 Ga at 3.06 Å, 5 In (2 at 3.06, 2 at 3.09 and 1 at 3.15 Å) and 4 La (2 at 3.37, 1 at 3.50 and 1 at 3.54 Å)", "Ga": "6 In (4 at 3.04 and 2 at 3.06 Å) and 4 La (2 at 3.33 and 2 at 3.48 Å)"}, "lowest_mixture_of_other_formulas": [{"formula": "LaIn3", "space_group": "P6_3/mmc", "share_of_atoms": 0.833, "formation_energy_eV_per_atom": -0.598, "structure_is_by_analogy": true}, {"formula": "LaGa3", "space_group": "C2/m", "share_of_atoms": 0.167, "formation_energy_eV_per_atom": -0.682, "structure_is_by_analogy": true}], "energy_above_that_mixture_meV_per_atom": 28}, "notes_on_the_results": {"notes": ["No lower state came from starting with parallel or opposed spins."]}, "run_times": {"relaxation_and_ground_state": ["The learned potential PET-MAD, first guess at the structure, which DFT may not use (8 atoms): 10 s on 4 vCPUs (AMD EPYC).", "r²SCAN single point, 9 runs (8 atoms): from 12 s (192 k-points, light settings) to 28 s (175 k-points, spin-polarised, light settings) on 4 vCPUs, summing to 3.0 min.", "r²SCAN single point, 4 runs (16 atoms, spin-polarised, light settings): from 13 s (80 k-points) to 22 s (96 k-points) on 16 vCPUs (AMD EPYC), summing to 69 s.", "r²SCAN relaxation, 2 runs (8 atoms): 14 s (192 k-points, 5 steps) and 17 s (420 k-points, 4 steps) on 16 vCPUs (AMD EPYC).", "r²SCAN single point with band energies (8 atoms, 252 k-points, bands at 168 k-points): 13 s on 16 vCPUs (AMD EPYC).", "Together these used 43 vCPU-minutes."]}}